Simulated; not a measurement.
{"material": "amorphous Ti₆₃Al₂₀La₁₇ oxide", "nominal_atomic_percent": {"Al": 7.1, "La": 6.04, "O": 64.48, "Ti": 22.38}, "how_its_cells_were_made": "The learned potential PET-MAD-S 1.6 cooled 6 melts of about 100 atoms (starting temperature 2800 to 3500 K) at 62 to 78 K/ps, with its pressure corrected to DFT's, to 45% of their starting temperature, and then to 300 K in a few ps. VASP, in r²SCAN+rVV10 without spin, then relaxed each glass's atoms and volume at 0 K. Springs kept the hot anions from pairing. So fast a quench leaves more disorder than a real glass has, and the composition may really crystallise or unmix.", "cell": "Number 4 of 6. One cell's values scatter about the glass's.", "atoms_in_the_cell": {"Al": 6, "La": 6, "O": 62, "Ti": 22}, "structure": {"method": "A learned potential's quench, last relaxed in r²SCAN+rVV10 by our DFT code.", "cubic_cell_side_angstrom": 10.422, "positions_angstrom": {"Al": [[5.99, 8.48, 4.43], [0.05, 1.28, 1.39], [6.38, 1.27, 8.22], [1.55, 3.97, 2.39], [1.95, 6.67, 7.31], [5.37, 0.8, 5.72]], "La": [[8.34, 3.69, 1.14], [0.1, 2.24, 8.47], [4.62, 9.11, 7.95], [0.66, 1.27, 4.44], [6.94, 7.31, 0.91], [4.6, 2.96, 3.14]], "O": [[6.83, 1.41, 1.63], [8.07, 9.49, 1.05], [8.45, 5.67, 2.48], [6.64, 0.07, 6.81], [0.66, 7.12, 4.38], [8.26, 0.81, 8.51], [4.14, 1.96, 5.17], [10.16, 9.3, 9.85], [3.59, 6.69, 8.14], [0.82, 10.12, 1.65], [3.37, 9.04, 1.44], [6.63, 2.78, 7.14], [2.26, 3.52, 4.07], [6.62, 1.52, 4.47], [3.36, 4.32, 6.4], [9.21, 1.64, 0.24], [2.91, 6.6, 5.64], [0.83, 5.45, 6.54], [7.05, 5.18, 10.11], [2.35, 10.09, 4.45], [9.36, 3.35, 6.66], [5.94, 5.36, 7.45], [3.01, 3.58, 1.45], [0.42, 2.6, 2.43], [9.85, 4.38, 9.53], [0.83, 7.11, 8.68], [2.51, 9.63, 9.35], [4.57, 4.08, 9.53], [9.34, 8.0, 2.81], [9.29, 7.02, 0.31], [1.99, 8.48, 6.9], [0.28, 4.96, 1.47], [8.56, 5.76, 7.47], [3.31, 0.93, 2.41], [5.69, 9.63, 2.88], [0.04, 4.8, 4.17], [8.94, 1.08, 5.7], [5.3, 4.96, 4.69], [6.25, 7.1, 3.28], [2.24, 5.68, 2.96], [3.26, 7.97, 3.61], [1.57, 1.94, 6.42], [6.5, 7.72, 8.76], [8.52, 8.4, 6.76], [7.93, 4.09, 4.8], [4.78, 9.64, 5.15], [6.78, 2.51, 9.61], [2.1, 5.25, 10.0], [2.42, 2.92, 8.5], [0.08, 9.36, 5.12], [1.09, 7.44, 1.45], [3.97, 1.29, 10.38], [6.39, 4.31, 2.42], [7.64, 9.27, 4.4], [5.8, 7.45, 6.02], [6.11, 10.37, 9.51], [4.26, 6.66, 0.79], [4.56, 1.15, 7.49], [0.08, 10.34, 7.58], [8.42, 6.5, 5.01], [9.12, 0.8, 2.87], [1.46, 1.67, 0.17]], "Ti": [[2.86, 7.21, 1.99], [10.02, 8.71, 1.13], [0.95, 9.06, 8.54], [7.82, 2.59, 5.79], [1.84, 5.14, 4.86], [9.42, 5.08, 6.01], [3.06, 2.8, 10.19], [2.67, 0.16, 0.66], [6.35, 4.13, 8.88], [6.97, 5.44, 3.72], [7.53, 0.57, 0.08], [1.83, 8.45, 5.02], [3.21, 2.48, 6.77], [0.19, 5.85, 10.08], [7.23, 7.02, 7.29], [3.73, 5.73, 9.72], [8.65, 10.23, 7.01], [3.85, 9.81, 3.22], [10.23, 6.22, 2.82], [4.64, 5.7, 6.16], [9.14, 8.22, 4.71], [7.4, 0.39, 3.1]]}}, "density": {"method": "The volume that VASP's r²SCAN+rVV10 gave after the learned potential's quench.", "known_error": "It was 4% from the measured density (root mean square) in 45 oxide glasses and dense films.", "g_per_cm3": 4.46}, "thermal_conductivity": {"method": "Calculated by the harmonic theory of Allen and Feldman, in r²SCAN+rVV10 without spin, by our plane-wave PAW DFT code. That relaxed the cell's atoms again at its volume, to 0.003 eV/Å, and found its force constants by perturbation theory, at 500 eV and Γ. They were interpolated to 4×4×4 wavevectors, with the long-ranged forces of the Born charges. A mode's diffusivity sums its couplings to the others by the heat flux, and we gave that sum's delta function a Gaussian's standard deviation of 1.3 meV, which is four spacings of the lower half of the modes. The modes have Bose–Einstein statistics, and the structure is frozen at every temperature. Anharmonicity, the long free paths of sound waves, any electrons' heat and a film's interfaces are left out.", "known_error": "It usually reads low, and it failed its check on films. For about 55 bulk oxide glasses at room temperature, it gave a median 0.8 of the measured value, and 0.65 to 1.1 for eight in ten. About a quarter of those were measured as diffusivities, which we multiplied by our own heat capacities. For 19 oxide and nitride films the median was 0.8 too, but that range was 0.5 to 1.6, and it predicted the changes between one laboratory's films no better than assuming none. In–Zn and In–Ga–Zn oxides read 0.45 to 0.75, and no oxide of Hf or Zr could be checked. Other temperatures are nearly unchecked, and the cold values can be much lower still, as Si₃N₄'s was at 100 K.", "at_300_k_w_per_m_k": 1.02, "along_x_y_and_z_at_300_k_w_per_m_k": [0.949, 1.08, 1.03], "by_temperature_w_per_m_k": {"100 K": 0.447, "150 K": 0.661, "200 K": 0.821, "250 K": 0.936, "300 K": 1.02, "400 K": 1.12, "500 K": 1.18, "600 K": 1.22}}, "dielectric_response": {"method": "Perturbation theory in r²SCAN+rVV10 by our DFT code, on a shifted 2×2×2 mesh, with the ions' part from the harmonic modes at Γ. One soft mode can dominate that part in a cell.", "known_error": "These weren't themselves checked against measurements. In 356 oxide cells both constants were a median 2% above those of a method in VASP, whose static constant erred by about 25% against measured oxides. That one was 1.6 to 1.8 times too high for five of nine films with much La or Zr, and only 0.4 to 0.6 of the four highest measured constants, those of Nb₂O₅, SrTa₂O₆, LaLuO₃ and a bismuth borate.", "electronic_dielectric_constant": 4.82, "static_dielectric_constant": 25.3, "mean_born_charges_e": {"Al": 3.06, "La": 4.56, "O": -2.47, "Ti": 4.88}}, "run_times": ["r²SCAN+rVV10 relaxation, perturbation theory with a field and Allen–Feldman sums in our DFT code (96 atoms): 475 s on 16 vCPUs (AMD EPYC)."]}